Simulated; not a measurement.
{"series": "Ti on In's site in different crystals, at a charge of +1, as a scatterer of heat", "what_changes": "the host, in order of its own conductivity", "about": "These values are gathered from the members' own records, and the series may have further members that aren't given here. A pair of members is compared in the methods that have both. The methods disagree on it if two put it in opposite orders, each by more than any stated margin, and it's otherwise too close to tell if one is within that margin. Signs are counted likewise. A percentage is null where the mean size is within the margin. Agreement between methods doesn't show that they're right.", "quantities": [{"quantity": "the thermal resistivity that 1e20 defects per cm³ add at 300 K, in m K/kW", "methods_and_checks": ["Each value is from VASP's force constants in that method, our T-matrix for one defect, and phono3py's Boltzmann equation, with our own sum over the three lowest branches. HSE06 and PBEsol take part of their force constants from r²SCAN, so the three aren't independent. Scattering by free carriers is left out, and for dopants that give them the measured added resistivity is typically four times r²SCAN's. For other impurities r²SCAN's is typically off by a factor of 1.6, either way. Both missed our pass mark of 1.5. Defects nearly always lower the conductivity, so the tally of signs says little here."], "members": [{"member": "In2O3", "note": "It's at 24d (0.2838, 0, 0.25).", "r²SCAN": 4.91, "HSE06": 4.89, "PBEsol": 5.4}, {"member": "ordered InGaZnO4", "r²SCAN": 4.67, "HSE06": 5.03, "PBEsol": 5.22}, {"member": "InAs", "r²SCAN": 19.0, "HSE06": 18.8, "PBEsol": 28.3}, {"member": "InP", "r²SCAN": 19.3, "HSE06": 19.1, "PBEsol": 25.0}, {"member": "InN", "r²SCAN": 6.81, "HSE06": 6.27, "PBEsol": 7.03}], "agreement": {"all methods": {"on_each_member's_sign": {"agree": 5, "disagree": 0}, "on_each_pair's_order": {"agree": 8, "disagree": 2}}, "HSE06 against r²SCAN": {"on_each_member's_sign": {"agree": 5, "disagree": 0}, "on_each_pair's_order": {"agree": 9, "disagree": 1}, "mean_difference": -0.12, "mean_absolute_difference_as_percent_of_the_mean_size": 2.4, "mean_absolute_difference_in_changes_between_members_as_percent_of_their_mean_size": 4.6}, "PBEsol against r²SCAN": {"on_each_member's_sign": {"agree": 5, "disagree": 0}, "on_each_pair's_order": {"agree": 9, "disagree": 1}, "mean_difference": 3.25, "mean_absolute_difference_as_percent_of_the_mean_size": 29.7, "mean_absolute_difference_in_changes_between_members_as_percent_of_their_mean_size": 53.9}}}, {"quantity": "the fall in the conductivity, as a mean over directions, at 300 K with 1e20 defects per cm³, in per cent", "methods_and_checks": ["Each value is from VASP's force constants in that method, our T-matrix for one defect, and phono3py's Boltzmann equation, with our own sum over the three lowest branches. HSE06 and PBEsol take part of their force constants from r²SCAN, so the three aren't independent. Scattering by free carriers is left out, and for dopants that give them the measured added resistivity is typically four times r²SCAN's. For other impurities r²SCAN's is typically off by a factor of 1.6, either way. Both missed our pass mark of 1.5. Defects nearly always lower the conductivity, so the tally of signs says little here."], "members": [{"member": "In2O3", "note": "It's at 24d (0.2838, 0, 0.25).", "r²SCAN": 5.9, "HSE06": 5.7, "PBEsol": 6.2}, {"member": "ordered InGaZnO4", "r²SCAN": 10.3, "HSE06": 11.4, "PBEsol": 10.9}, {"member": "InAs", "r²SCAN": 32.5, "HSE06": 34.8, "PBEsol": 37.9}, {"member": "InP", "r²SCAN": 55.0, "HSE06": 57.3, "PBEsol": 56.7}, {"member": "InN", "r²SCAN": 43.7, "HSE06": 44.5, "PBEsol": 43.3}], "agreement": {"margin": 1.0, "all methods": {"on_each_member's_sign": {"agree": 5, "disagree": 0}, "on_each_pair's_order": {"agree": 10, "disagree": 0}}, "HSE06 against r²SCAN": {"on_each_member's_sign": {"agree": 5, "disagree": 0}, "on_each_pair's_order": {"agree": 10, "disagree": 0}, "mean_difference": 1.26, "mean_absolute_difference_as_percent_of_the_mean_size": 4.5, "mean_absolute_difference_in_changes_between_members_as_percent_of_their_mean_size": 4.9}, "PBEsol against r²SCAN": {"on_each_member's_sign": {"agree": 5, "disagree": 0}, "on_each_pair's_order": {"agree": 10, "disagree": 0}, "mean_difference": 1.52, "mean_absolute_difference_as_percent_of_the_mean_size": 5.7, "mean_absolute_difference_in_changes_between_members_as_percent_of_their_mean_size": 9.9}}}, {"quantity": "the guest's mean stiffness against being moved alone, as a change in per cent from that of the atom that it replaces", "methods_and_checks": ["Each value is from VASP's force constants in that method, our T-matrix for one defect, and phono3py's Boltzmann equation, with our own sum over the three lowest branches. HSE06 and PBEsol take part of their force constants from r²SCAN, so the three aren't independent. Scattering by free carriers is left out, and for dopants that give them the measured added resistivity is typically four times r²SCAN's. For other impurities r²SCAN's is typically off by a factor of 1.6, either way. Both missed our pass mark of 1.5."], "members": [{"member": "In2O3", "note": "It's at 24d (0.2838, 0, 0.25).", "r²SCAN": 18.0, "HSE06": 19.0, "PBEsol": 16.0}, {"member": "ordered InGaZnO4", "r²SCAN": -3.0, "HSE06": -3.0, "PBEsol": -5.0}, {"member": "InAs", "r²SCAN": 36.0, "HSE06": 33.0, "PBEsol": 38.0}, {"member": "InP", "r²SCAN": 36.0, "HSE06": 33.0, "PBEsol": 36.0}, {"member": "InN", "r²SCAN": 57.0, "HSE06": 55.0, "PBEsol": 57.0}], "agreement": {"margin": 2.0, "all methods": {"on_each_member's_sign": {"agree": 5, "disagree": 0}, "on_each_pair's_order": {"agree": 9, "disagree": 0, "too_close_to_tell": 1}}, "HSE06 against r²SCAN": {"on_each_member's_sign": {"agree": 5, "disagree": 0}, "on_each_pair's_order": {"agree": 9, "disagree": 0, "too_close_to_tell": 1}, "mean_difference": -1.4, "mean_absolute_difference_as_percent_of_the_mean_size": 6.0, "mean_absolute_difference_in_changes_between_members_as_percent_of_their_mean_size": 8.0}, "PBEsol against r²SCAN": {"on_each_member's_sign": {"agree": 5, "disagree": 0}, "on_each_pair's_order": {"agree": 9, "disagree": 0, "too_close_to_tell": 1}, "mean_difference": -0.4, "mean_absolute_difference_as_percent_of_the_mean_size": 4.0, "mean_absolute_difference_in_changes_between_members_as_percent_of_their_mean_size": 7.2}}}]}